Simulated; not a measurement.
{"formula": "ZnTaNbO6", "space_group": "P-31c", "property": "electric field gradients and quadrupole couplings", "method": {"name": "r²SCAN", "program": "dft", "known_error": "In our tests on 74 crystals, 83 quadrupole couplings of various elements lay typically 10% from the measured ones, and within 25% four times in five, though small ones can be far off."}, "notes": ["The gradients are for atoms at rest. Vzz is the tensor's principal value of largest size. A coupling is the size of eQVzz/h, for the isotope's tabulated quadrupole moment Q (Stone, IAEA, INDC(NDS)-0833, 2021).", "Spin–orbit coupling is left out, which can move the gradients at and beside Ta. In our tests it moved some heavy elements' by next to nothing, and Bi's in Bi₂Se₃ by over half.", "The remaining notes are on the crystal's structure and ground state.", "In a wide-gap oxide of Ti, V, Nb, Ta, Mo or W, the gap in r²SCAN is typically 0 to 15% below the measured edge of absorption, by our tests."], "caution": "The crystal's structure or ground state is in some doubt; see the notes after the results.", "values": {"sites": {"Zn": {"Vzz_1e21_V_per_m2": 0.72, "asymmetry": 0.0, "isotope": "67Zn", "quadrupole_coupling_size_MHz": 2.12, "highest_NQR_line_MHz": 0.637}, "Ta": {"Vzz_1e21_V_per_m2": 14.6, "asymmetry": 0.0, "isotope": "181Ta", "quadrupole_coupling_size_MHz": 1119, "highest_NQR_line_MHz": 240}, "Nb": {"Vzz_1e21_V_per_m2": 5.44, "asymmetry": 0.0, "Vzz_axis": "along c", "isotope": "93Nb", "quadrupole_coupling_size_MHz": 42.1, "highest_NQR_line_MHz": 7.02}, "O": {"Vzz_1e21_V_per_m2": 3.45, "asymmetry": 0.25, "isotope": "17O", "quadrupole_coupling_size_MHz": 2.13, "highest_NQR_line_MHz": 0.632}}}, "structure": {"cell": {"a": 5.186, "c": 8.923}, "sites": [["Zn", "2b", 0, 0, 0], ["Ta", "2c", "1/3", "2/3", 0.25], ["Nb", "2d", "2/3", "1/3", 0.25], ["O", "12i", 0.0005, 0.3504, 0.1323]], "relaxed_in": "r²SCAN", "starting_structure": "a calculated one from the Alexandria database"}, "ground_state": {"method": "r²SCAN", "program": "dft", "energy_above_hull_meV_per_atom": 102, "magnetic_order": "none"}, "notes_on_the_results": {"notes": ["By Löwdin's projections, Nb's d orbitals hold 3.03 electrons, and dxy + dx²−y² − (dxz + dyz)/2 − dz² is +0.07, with z along the axis of Vzz. These counts move charge from anions to cations, so they compare only between sites with like neighbours, and to about 0.03 electron. A positive imbalance makes Vzz more positive, but uneven p orbitals, which aren't counted, often outweigh it.", "The remaining notes are on the crystal's structure and ground state.", "Another structure of this formula, one built by analogy with a form of MnTaNbO₆, in space group P2_12_12, lies 102 meV per atom below the crystal."]}, "run_times": {"this_property": ["r²SCAN single point with electric field gradients (18 atoms, 245 k-points): 15 s on 4 vCPUs (AMD EPYC).", "r²SCAN single point (18 atoms, 245 k-points): 17 s on 4 vCPUs (AMD EPYC).", "Together these used 2.1 vCPU-minutes."]}}